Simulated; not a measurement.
{"formula": "NbAs", "space_group": "Cmcm", "property": "orbital make-up of the electronic states", "method": {"name": "r²SCAN, with Löwdin's projections of the states", "program": "our DFT code", "known_error": "In our tests on 61 crystals, our DFT code and VASP agreed within 0.05 eV on a centre and 1 point on a share nine times in ten, but another choice of orbitals often changes a share by 10 to 60% of itself, and typically moves a centre by 0.1 eV, or by 0.3 for an early metal's d and 0.7 for a metal's p."}, "notes": ["Our DFT code projects the states on free atoms' orbitals, made orthogonal by Löwdin's method, and our own script averages over energy, so counts and shares are approximate.", "A shell's centre is the mean energy of the middle 80% of its filled states, over all its element's atoms, and its marks are the means around their 10% and 90% points. Its count includes its share of the bonds, so a formally empty shell has one too.", "Energies are from the Fermi level, and states are counted down to −17 eV. A shell may have gaps between its marks, so its centre is a mean and needn't be a level. Weight in a distant band can pull a mark far out, and the centre too.", "Densities of states are of both spins, and are converged to about 5%, except beside narrow peaks and in dips. Those at the Fermi level are averaged over about 0.1 eV, so beside a steep edge they take in its tail.", "The rest of the states lies in shells that aren't named, such as most elements' outer s, or in no orbital, as between the atoms. Most metals' empty p shells aren't projected on, so their neighbours' counts and shares take in part of that weight."], "structure": {"cell": {"a": 3.491, "b": 9.335, "c": 12.671}, "sites": [["Nb", "4c", 0, 0.1223, 0.25], ["Nb", "8f", 0, 0.4273, 0.1101], ["As", "4c", 0, 0.8301, 0.25], ["As", "8f", 0, 0.1408, 0.0465]], "relaxed_in": "r²SCAN", "starting_structure": "a calculated one from the Alexandria database"}, "values": {"filled_shells": {"Nb 4d": {"electrons_per_atom": 4.3, "centre_eV": -3.0, "lower_mark_eV": -7.6, "upper_mark_eV": -0.7}, "As 4s": {"electrons_per_atom": 1.5, "centre_eV": -12.16, "lower_mark_eV": -13.5, "upper_mark_eV": -8.2}, "As 4p": {"electrons_per_atom": 3.5, "centre_eV": -4.41, "lower_mark_eV": -6.7, "upper_mark_eV": -2.2}}, "states_at_the_fermi_level_per_eV_per_atom": 0.41, "mean_states_per_eV_per_atom_in_ranges_from_the_fermi_level": {"−1.5 to 0 eV": 0.33, "−0.3 to 0 eV": 0.41, "0 to 0.3 eV": 0.47, "0 to 1.5 eV": 0.7}, "shares_at_the_fermi_level_percent": {"Nb 4d": 82, "As 4p": 12, "As 4s": 2, "the rest": 5}, "states_at_the_fermi_level_per_eV_per_atom_of_its_element": {"Nb 4d": 0.68, "As 4s": 0.013, "As 4p": 0.096}}, "ground_state": {"method": "r²SCAN", "program": "our DFT code", "energy_above_hull_meV_per_atom": 86, "magnetic_order": "none"}, "notes_on_the_results": {"notes": ["Within 1.5 eV of the Fermi level the density of states, per eV and atom and averaged over about 0.1 eV, is highest (0.91) at +1.15 eV. Within 1.5 eV of the Fermi level it is lowest (0.14) at −0.95 eV.", "The remaining notes are on the crystal's structure and ground state.", "The crystal lies 86 meV per atom above another structure of this formula, a measured one (COD 1537320) in space group I4_1md."]}, "run_times": {"this_property": ["Our DFT code, r²SCAN single point with density of states (12 atoms, 363 k-points, 2,400-point k-mesh for the density of states): 49 s on 16 vCPUs (AMD EPYC)."]}}